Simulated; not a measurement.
{"material": "amorphous SiO₂/largely crystalline HfO₂ with an oxide layer of Eu", "family": "dipole layers between amorphous silica and largely crystalline hafnia", "design": {"dopant": "Eu", "codopant": null, "share": 50}, "added_cations_1e14_per_cm2": {"Eu": 7.26}, "method": "Learned potentials made this structure. NEP89 quenched the two films, and PET-MAD relaxed them, and then, with every mass set to 25 u, melted the middle of the stack at 5000 K, held it at 3200 K for 4.5 ps, cooled it to 1400 K in 9 ps and then to 100 K, and relaxed it. r²SCAN in VASP at 420 eV (PAW, Γ point, dipole correction) then relaxed it for up to 12 steps, towards 0.12 eV/Å. Atoms tagged 0 stayed where the potentials put them, and those tagged 2 moved as one body. A threshold shift is the vacuum step of a blank, which is the same stack with a layer of HfO₂, less this stack's. The learned potential is poor for open 4f shells, so it melted Y in place of Eu, and only the DFT relaxation tells the two apart. There Eu is trivalent, with its 4f electrons held in the core, so their levels are left out of the gap. Our DFT code has no PAW file of Eu, Gd or Yb with 4f in the core, so VASP calculated these cells. The undoped ones are our DFT code's.", "check_against_measurements": "This method missed its check: for six elements, differences between mean shifts were 0.32 V off, where 0.25 was allowed and predicting no change gives 0.44. That supports a large change's direction, and not its size. The other quantities are unchecked. No measured shift was compared for Eu.", "limits": "There is no silicon channel, gate metal or fixed charge, and the layer was put at the interface by hand. The potentials have no explicit long-range electrostatics. PET-MAD's energies favour large dipoles more than r²SCAN's do, so it probably exaggerates differences between layers. The slab's free faces can set its gap. The melt's height is fixed by an assumed volume for each oxide, which the added thickness mostly repeats.", "note": "This is one small glass. Its step scatters from glass to glass by 0.6 to 1.2 V, depending on the layer, so only the mean of many is a prediction. A state's shares are of its weight inside VASP's PAW spheres, and another division would give other shares.", "zero_of_the_shifts": "The blank only adds HfO₂ to HfO₂, which should shift nothing, yet its vacuum step lies 0.26 ± 0.05 V from that of the stack with no layer, for an unknown cause. So the zero of these shifts is unsure by about that much, and those from the blank were mostly more negative than the measured ones.", "threshold_shift_of_all_cells_V": {"mean": -0.406, "standard_error": 0.071, "cells": 128, "mean_from_the_stack_with_no_layer": -0.141}, "r2SCAN": {"vacuum_step_hafnia_less_silica_eV": -1.039, "slab_gap_eV": 4.122, "highest_filled_state_shares": {"O": 0.85, "Si": 0.0, "Hf": 0.01, "Eu": 0.14}, "lowest_empty_state_shares": {"O": 0.14, "Si": 0.0, "Hf": 0.86, "Eu": 0.0}, "threshold_shift_V": -0.783, "largest_force_left_eV_per_angstrom": 0.087, "dopants": {"Eu": {"effective_coordination_number": 5.21, "oxygen_bond_angstrom": 2.292, "share_of_its_oxygens_on_Si": 0.5, "share_of_its_oxygens_on_Hf": 0.5}}, "Si_O_Si_bridges": 42, "oxygens_on_one_Si": 12, "O_O_bonds": 0}, "structure_from_the_learned_potentials": {"cell_angstrom": [10.5, 10.5, 29.0], "elements": "O O Si O O O O O O Si Si Si Si O O Si O Si O O O Si Si O O Si O O Si O O O O Si O Si Si O O Si O O O O O O O O Si O O O Si O O O O Si Si Si Si O Si Si O O O O O Si O O Hf O O Hf O Hf Hf O O O Hf Hf O O Hf O Hf O Hf O O O Hf O Hf O O O O O Hf O O O O O O O O O O O O O O O O Hf O O Hf Hf O O O Hf O O Hf Hf O O O Hf O O Hf Hf O Hf Hf Hf Eu O Eu Eu O O O Eu O O Eu O O Eu Eu Eu O O O O", "tags": "11001001010010001110111011101010100111100110100101100101011000010011101021212121212121112222221211111221222211121111211111121122221122221221212211111111111111111111", "positions_angstrom": [[2.056, 2.103, 13.066], [4.392, 8.441, 9.772], [0.344, 5.976, 6.068], [9.718, 9.804, 5.257], [5.224, 1.892, 10.019], [4.152, 6.838, 7.755], [7.251, 0.693, 5.141], [10.162, 10.404, 16.74], [0.529, 8.757, 7.375], [6.338, 1.013, 10.792], [0.458, 9.596, 8.748], [3.5, 6.407, 6.328], [4.744, 5.06, 11.486], [6.832, 5.11, 6.618], [0.654, 3.058, 7.8], [5.507, 4.121, 6.487], [6.822, 10.424, 9.64], [9.266, 8.436, 10.996], [7.932, 5.491, 9.034], [6.113, 8.684, 7.761], [2.976, 2.252, 8.666], [4.348, 2.969, 9.23], [7.811, 5.572, 10.643], [4.323, 5.068, 5.871], [0.282, 8.112, 11.748], [1.506, 9.17, 11.386], [4.67, 4.545, 13.0], [5.189, 3.599, 7.995], [1.367, 2.033, 8.821], [5.562, 2.706, 5.615], [8.554, 4.373, 11.47], [8.28, 10.356, 7.344], [7.656, 1.933, 11.146], [6.818, 10.139, 8.028], [4.544, 0.043, 5.225], [0.96, 1.719, 11.938], [8.114, 2.056, 15.04], [5.677, 0.515, 12.193], [9.638, 9.023, 9.524], [5.759, 1.071, 5.778], [3.595, 9.379, 7.375], [3.759, 6.422, 11.508], [6.238, 5.501, 11.007], [9.48, 6.137, 6.998], [1.455, 2.784, 16.855], [8.721, 3.647, 7.348], [3.735, 7.748, 5.366], [1.67, 9.232, 9.776], [0.486, 8.895, 5.741], [1.119, 2.245, 10.41], [8.563, 6.958, 11.064], [1.92, 6.02, 6.546], [4.563, 8.34, 8.179], [10.034, 2.35, 12.426], [1.916, 9.595, 5.297], [4.053, 4.135, 10.332], [0.292, 7.362, 5.172], [4.285, 7.991, 11.316], [8.505, 2.88, 12.133], [8.717, 0.44, 5.873], [3.476, 9.358, 5.747], [0.119, 4.393, 5.59], [10.071, 3.192, 6.584], [4.963, 7.994, 15.871], [9.642, 1.796, 5.871], [0.574, 0.648, 8.372], [2.978, 8.818, 11.986], [0.998, 0.09, 11.943], [7.873, 2.913, 13.636], [8.234, 5.179, 7.485], [8.507, 9.498, 11.855], [5.866, 0.78, 7.374], [6.651, 5.919, 22.332], [8.411, 5.544, 18.146], [4.902, 7.033, 22.041], [6.809, 6.926, 18.612], [6.65, 4.546, 23.804], [4.833, 4.324, 19.526], [1.404, 3.256, 23.432], [6.384, 8.558, 19.68], [3.153, 4.547, 23.803], [6.615, 0.575, 20.244], [8.402, 8.506, 23.428], [3.272, 1.784, 17.105], [1.405, 9.761, 21.846], [7.621, 0.148, 17.919], [8.545, 4.118, 19.619], [1.155, 8.228, 18.546], [3.151, 5.919, 22.33], [3.151, 9.796, 23.804], [10.152, 0.673, 22.328], [10.152, 4.549, 23.805], [3.152, 2.106, 23.859], [6.652, 7.356, 23.857], [1.561, 9.897, 19.72], [1.403, 4.51, 21.848], [10.167, 6.745, 18.197], [10.141, 5.661, 20.139], [1.478, 5.665, 18.162], [2.634, 0.343, 15.732], [6.95, 2.681, 16.023], [8.4, 4.511, 21.849], [8.402, 3.255, 23.432], [10.096, 0.088, 20.027], [10.152, 2.108, 23.856], [3.151, 7.355, 23.855], [4.902, 1.784, 22.042], [10.152, 7.359, 23.856], [8.54, 2.582, 18.204], [8.67, 8.134, 18.619], [3.383, 8.589, 19.666], [8.4, 9.76, 21.844], [4.909, 6.027, 18.306], [10.471, 3.107, 19.445], [6.584, 3.249, 19.572], [3.179, 0.505, 20.313], [8.401, 7.035, 22.041], [3.168, 5.733, 20.208], [6.705, 5.688, 20.2], [6.578, 1.988, 17.928], [4.823, 0.689, 18.064], [5.05, 9.294, 14.874], [10.358, 1.744, 17.537], [6.652, 0.67, 22.332], [1.708, 0.62, 18.186], [3.11, 3.24, 19.412], [10.151, 9.799, 23.798], [1.403, 8.506, 23.428], [4.902, 9.757, 21.847], [1.403, 1.787, 22.041], [8.171, 9.841, 19.663], [1.49, 4.318, 19.747], [4.903, 4.508, 21.846], [6.653, 2.106, 23.858], [6.652, 9.797, 23.803], [4.902, 8.503, 23.431], [4.252, 2.138, 15.298], [8.402, 1.787, 22.041], [3.152, 0.67, 22.332], [3.069, 6.99, 18.544], [1.402, 7.036, 22.04], [4.876, 10.007, 19.73], [10.151, 5.921, 22.332], [4.903, 3.255, 23.43], [8.365, 9.208, 16.303], [3.595, 8.083, 16.865], [3.835, 0.555, 13.959], [1.484, 9.151, 16.341], [10.133, 7.454, 16.351], [1.639, 8.03, 14.473], [6.325, 7.93, 16.831], [10.195, 7.197, 14.031], [5.578, 8.153, 12.167], [4.802, 6.583, 15.087], [5.03, 4.167, 15.252], [2.936, 4.576, 15.198], [7.848, 0.465, 14.853], [6.929, 9.391, 13.278], [1.15, 3.447, 14.698], [2.89, 6.25, 13.866], [9.622, 2.418, 15.627], [8.281, 8.134, 14.433], [4.896, 3.323, 17.588], [0.757, 5.352, 13.788]]}, "structure_after_r2SCAN": {"cell_angstrom": [10.5, 10.5, 29.0], "elements": "O O Si O O O O O O Si Si Si Si O O Si O Si O O O Si Si O O Si O O Si O O O O Si O Si Si O O Si O O O O O O O O Si O O O Si O O O O Si Si Si Si O Si Si O O O O O Si O O Hf O O Hf O Hf Hf O O O Hf Hf O O Hf O Hf O Hf O O O Hf O Hf O O O O O Hf O O O O O O O O O O O O O O O O Hf O O Hf Hf O O O Hf O O Hf Hf O O O Hf O O Hf Hf O Hf Hf Hf Eu O Eu Eu O O O Eu O O Eu O O Eu Eu Eu O O O O", "tags": "11001001010010001110111011101010100111100110100101100101011000010011101021212121212121112222221211111221222211121111211111121122221122221221212211111111111111111111", "positions_angstrom": [[2.058, 2.222, 12.946], [4.37, 8.508, 9.751], [0.344, 5.976, 6.068], [9.718, 9.804, 5.257], [5.228, 1.896, 9.938], [4.152, 6.838, 7.755], [7.251, 0.693, 5.141], [10.081, 10.584, 16.692], [0.529, 8.757, 7.375], [6.332, 1.056, 10.733], [0.458, 9.596, 8.748], [3.5, 6.407, 6.328], [4.695, 5.056, 11.415], [6.832, 5.11, 6.618], [0.654, 3.058, 7.8], [5.507, 4.121, 6.487], [6.836, 10.429, 9.635], [9.256, 8.448, 10.956], [7.932, 5.525, 9.017], [6.113, 8.684, 7.761], [2.973, 2.216, 8.621], [4.32, 2.96, 9.19], [7.78, 5.593, 10.616], [4.323, 5.068, 5.871], [0.27, 8.111, 11.675], [1.496, 9.178, 11.388], [4.608, 4.573, 12.933], [5.189, 3.599, 7.995], [1.368, 2.025, 8.796], [5.562, 2.706, 5.615], [8.561, 4.404, 11.413], [8.28, 10.356, 7.344], [7.639, 1.974, 11.108], [6.818, 10.139, 8.028], [4.544, 0.043, 5.225], [0.939, 1.749, 11.888], [8.084, 2.16, 14.986], [5.62, 0.582, 12.108], [9.618, 9.025, 9.483], [5.759, 1.071, 5.778], [3.595, 9.379, 7.375], [3.721, 6.419, 11.367], [6.204, 5.471, 10.947], [9.48, 6.137, 6.998], [1.387, 2.993, 16.905], [8.721, 3.647, 7.348], [3.735, 7.748, 5.366], [1.666, 9.253, 9.778], [0.486, 8.895, 5.741], [1.097, 2.263, 10.368], [8.506, 6.994, 11.053], [1.92, 6.02, 6.546], [4.563, 8.34, 8.179], [10.0, 2.339, 12.377], [1.916, 9.595, 5.297], [3.991, 4.106, 10.294], [0.292, 7.362, 5.172], [4.252, 7.982, 11.259], [8.493, 2.922, 12.089], [8.717, 0.44, 5.873], [3.476, 9.358, 5.747], [0.119, 4.393, 5.59], [10.071, 3.192, 6.584], [4.892, 8.149, 15.747], [9.642, 1.796, 5.871], [0.574, 0.648, 8.372], [2.956, 8.769, 11.97], [1.041, 0.117, 11.953], [7.861, 3.029, 13.586], [8.234, 5.179, 7.485], [8.571, 9.532, 11.849], [5.866, 0.78, 7.374], [6.574, 6.129, 22.14], [8.32, 5.728, 18.005], [4.826, 7.243, 21.849], [6.739, 7.12, 18.487], [6.573, 4.756, 23.612], [4.776, 4.525, 19.396], [1.327, 3.466, 23.24], [6.327, 8.759, 19.542], [3.076, 4.757, 23.611], [6.532, 0.792, 20.054], [8.326, 8.716, 23.236], [3.203, 1.976, 17.028], [1.328, 9.971, 21.653], [7.52, 0.312, 17.788], [8.468, 4.305, 19.481], [1.07, 8.376, 18.433], [3.074, 6.129, 22.138], [3.075, 10.006, 23.612], [10.076, 0.883, 22.136], [10.075, 4.759, 23.613], [3.076, 2.316, 23.667], [6.576, 7.566, 23.665], [1.502, 10.055, 19.558], [1.327, 4.72, 21.656], [10.093, 6.92, 18.079], [10.071, 5.86, 19.977], [1.393, 5.847, 17.995], [2.488, 0.634, 15.588], [6.9, 2.742, 15.963], [8.324, 4.721, 21.657], [8.326, 3.465, 23.24], [10.03, 0.296, 19.822], [10.076, 2.317, 23.664], [3.075, 7.565, 23.662], [4.826, 1.994, 21.85], [10.076, 7.568, 23.664], [8.463, 2.722, 18.147], [8.607, 8.304, 18.521], [3.325, 8.777, 19.43], [8.324, 9.97, 21.652], [4.839, 6.199, 18.158], [10.383, 3.311, 19.36], [6.524, 3.47, 19.472], [3.113, 0.67, 20.142], [8.325, 7.245, 21.848], [3.072, 5.935, 20.033], [6.606, 5.899, 20.05], [6.506, 2.135, 17.888], [4.742, 0.85, 17.918], [4.963, 9.464, 14.784], [10.294, 1.894, 17.514], [6.575, 0.88, 22.139], [1.672, 0.77, 18.05], [3.056, 3.435, 19.313], [10.075, 10.009, 23.606], [1.327, 8.716, 23.236], [4.825, 9.967, 21.655], [1.327, 1.997, 21.849], [8.095, 10.028, 19.506], [1.426, 4.498, 19.56], [4.826, 4.718, 21.654], [6.576, 2.316, 23.666], [6.576, 10.007, 23.611], [4.826, 8.713, 23.238], [4.169, 2.356, 15.242], [8.325, 1.996, 21.848], [3.075, 0.88, 22.14], [2.981, 7.146, 18.367], [1.325, 7.246, 21.847], [4.8, 10.174, 19.568], [10.074, 6.131, 22.14], [4.826, 3.464, 23.238], [8.292, 9.328, 16.212], [3.493, 8.193, 16.68], [3.815, 0.792, 13.823], [1.4, 9.34, 16.172], [10.056, 7.603, 16.237], [1.493, 8.161, 14.301], [6.204, 8.117, 16.761], [10.042, 7.222, 13.911], [5.551, 8.104, 12.1], [4.807, 6.757, 14.932], [5.066, 4.381, 15.233], [2.909, 4.776, 15.219], [7.854, 0.578, 14.723], [6.863, 9.433, 13.199], [1.168, 3.509, 14.666], [2.819, 6.386, 13.752], [9.575, 2.538, 15.602], [8.079, 8.085, 14.406], [4.854, 3.478, 17.524], [0.716, 5.394, 13.697]]}, "run_times": ["melt and quench of 2 cells with the learned potential PET-MAD, 64 runs (164 atoms): 2,331 to 5,099 s each on 4 vCPUs (AMD EPYC, Intel Xeon).", "r²SCAN relaxation in VASP, 128 runs (164 atoms): 930 to 4,250 s each on 16 vCPUs (AMD EPYC, Intel Xeon).", "HSE06 single point in VASP, 4 runs (164 atoms): 1,273 to 1,551 s each on 16 vCPUs (AMD EPYC)."]}